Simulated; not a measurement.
{"formula": "Sc2TeSe2", "space_group": "Immm", "property": "Seebeck coefficient against doping and temperature", "of": {"carriers": "holes"}, "method": {"name": "Boltzmann equation at a constant relaxation time, on r²SCAN's bands with spin–orbit coupling and without rVV10", "program": "The DFT code and BoltzTraP2 26.3.1", "known_error": "In our tests on 18 doped crystals with gaps under 1 eV in r²SCAN, it missed 76 measured coefficients by 24 μV/K in the median, and nine in ten by under 100."}, "notes": ["BoltzTraP2 interpolated the bands from 353 k-points that symmetry leaves distinct, and misses further points near the edges by about 1 meV.", "Each mass is that of one parabolic band with as many holes and the same conductivity or Seebeck coefficient. Those are of the holes alone, and count the undoped crystal's own among them.", "The values without an axis are for grains of all orientations side by side.", "While one sign of carrier conducts, the coefficient depends on how the relaxation time changes with energy, and not on its length. The second set of values has scattering in proportion to the density of states, which in doped crystals missed measurements by more, nearly always falling short, and sometimes had the wrong sign.", "Doping only moves the Fermi level in the static crystal's bands, which is crude at 10²¹ per cm³. Phonon drag and polarons are left out, and whether the crystal can be so doped or so heated isn't calculated.", "The remaining notes are on the crystal's structure and ground state.", "Without spin–orbit coupling, a narrow gap in r²SCAN+rVV10 of a compound of Sb, Te, Hg or Tl can be too wide as well as too narrow.", "With spin–orbit coupling a gap in r²SCAN+rVV10 is usually too narrow, so it needn't be nearer the real one than the gap without."], "caution": "Some of these results are doubtful; see the notes after them.", "values": {"net_doping_per_cm3": [1e+18, 1e+19, 1e+20, 1e+21], "seebeck_coefficient_microvolt_per_K": {"300 K": [336, 155, 60, 40], "600 K": [447, 259, 133, 73], "900 K": [353, 352, 201, 102]}, "seebeck_coefficient_with_scattering_by_density_of_states_microvolt_per_K": {"300 K": [277, 104, -2, 14], "600 K": [367, 176, 25, 0], "900 K": [389, 238, 69, -8]}, "seebeck_coefficient_by_axis_microvolt_per_K": {"a": {"300 K": [336, 155, 51, 35], "600 K": [440, 250, 116, 63], "900 K": [403, 334, 179, 88]}, "b": {"300 K": [332, 153, 65, 25], "600 K": [444, 257, 126, 59], "900 K": [216, 339, 188, 100]}, "c": {"300 K": [338, 159, 74, 49], "600 K": [467, 282, 168, 88], "900 K": [368, 393, 242, 117]}}, "conductivity_over_relaxation_time_1e18_per_ohm_m_s": {"300 K": [0.099, 0.94, 6.7, 40], "600 K": [0.083, 0.79, 6.2, 37], "900 K": [0.098, 0.63, 5.3, 33]}, "conductivity_over_relaxation_time_by_axis_1e18_per_ohm_m_s": {"a": {"300 K": [0.17, 1.6, 11, 51], "600 K": [0.14, 1.3, 9.7, 46], "900 K": [0.15, 1.0, 7.9, 41]}, "b": {"300 K": [0.059, 0.55, 4.0, 17], "600 K": [0.048, 0.46, 3.6, 16], "900 K": [0.063, 0.36, 2.9, 15]}, "c": {"300 K": [0.067, 0.64, 5.2, 53], "600 K": [0.06, 0.58, 5.3, 49], "900 K": [0.084, 0.54, 5.0, 43]}}, "undoped_seebeck_coefficient_microvolt_per_K": {"600 K": 190, "900 K": 92}, "undoped_seebeck_coefficient_with_scattering_by_density_of_states_microvolt_per_K": {"600 K": 603, "900 K": 393}, "undoped_seebeck_coefficient_by_axis_microvolt_per_K": {"a": {"600 K": 421, "900 K": 233}, "b": {"600 K": -80, "900 K": -136}, "c": {"600 K": 45, "900 K": 78}}, "undoped_conductivity_over_relaxation_time_1e18_per_ohm_m_s": {"600 K": 0.003, "900 K": 0.068}, "undoped_conductivity_over_relaxation_time_by_axis_1e18_per_ohm_m_s": {"a": {"600 K": 0.0042, "900 K": 0.091}, "b": {"600 K": 0.0023, "900 K": 0.053}, "c": {"600 K": 0.0025, "900 K": 0.061}}, "undoped_carriers_of_each_sign_per_cm3": {"600 K": 2.4e+16, "900 K": 6.7e+17}, "fermi_level_below_the_valence_band_top_eV": {"300 K": [-0.03, 0.04, 0.21, 0.44], "600 K": [-0.13, -0.01, 0.17, 0.43], "900 K": [-0.25, -0.09, 0.12, 0.39]}, "conductivity_mass_in_electron_masses": {"300 K": [0.28, 0.3, 0.42, 0.7], "600 K": [0.34, 0.35, 0.46, 0.76], "900 K": [0.44, 0.45, 0.53, 0.86]}, "seebeck_mass_in_electron_masses": {"300 K": [0.29, 0.3, 0.44, 1.3], "600 K": [0.35, 0.37, 0.55, 1.3], "900 K": [0.51, 0.53, 0.69, 1.2]}, "highest_power_factor_over_relaxation_time_1e10_W_per_m_K2_s": {"300 K": 8.0, "600 K": 22, "900 K": 36}, "doping_at_that_power_factor_per_cm3": {"300 K": 6e+20, "600 K": 6e+20, "900 K": 7e+20}, "seebeck_coefficient_at_that_power_factor_microvolt_per_K": {"300 K": 55, "600 K": 91, "900 K": 118}, "with_a_coefficient_of_at_least_100_microvolt_per_K": {"highest_power_factor_over_relaxation_time_1e10_W_per_m_K2_s": {"300 K": 2.3, "600 K": 21}, "doping_at_that_power_factor_per_cm3": {"300 K": 1e+19, "600 K": 5e+20}, "seebeck_coefficient_at_that_power_factor_microvolt_per_K": {"300 K": 138, "600 K": 100}}, "gap_of_these_bands_eV": 0.76}, "structure": {"cell": {"a": 3.96, "b": 5.354, "c": 12.522}, "sites": [["Sc", "4i", 0, 0, 0.1687], ["Te", "2b", 0, 0.5, 0.5], ["Se", "4j", 0.5, 0, 0.3142]], "relaxed_in": "r²SCAN+rVV10", "starting_structure": "a calculated one, made by putting other elements into a structure from the Materials Project or the Crystallography Open Database and relaxing it with the learned potential PET-OMat"}, "ground_state": {"method": "r²SCAN+rVV10", "program": "dft", "energy_above_hull_meV_per_atom": 33, "magnetic_order": "none"}, "notes_on_the_results": {"notes": ["The undoped crystal's own electrons and holes change the coefficient by 10 μV/K or more up to 10¹⁸ per cm³ at 900 K, and the second set's often at heavier doping and lower temperature too. Those values hang on the gap, and on giving electrons and holes the same relaxation time. r²SCAN usually makes a gap too narrow. HSE06 gives these bands a gap of 1.16 eV.", "The bands have a gap of 0.76 eV, against a gap of 0.92 eV without spin–orbit coupling.", "Within 0.3 eV of their top, the valence bands have maxima at Γ (one valley) and at Γ (one valley, 0.20 eV lower).", "The undoped values hang on the gap, and the coefficient above all on the assumption that electrons and holes have the same relaxation time. At 600 K they hold only for a perfect crystal, since a real one's defects can outnumber so few carriers. At 300 K the gap is too wide for the sums to give them.", "The highest power factor is sought among the dopings of 10¹⁷ to 10²¹ per cm³ that give the coefficient the carriers' own sign, and leave the Fermi level within 0.5 eV of the gap. At 300 and 600 K its coefficient is under 100 μV/K in size, so the carriers' own conduction of heat would leave a poor thermoelectric."]}, "run_times": {"this_property": ["r²SCAN single point, 2 runs (5 atoms): 7 s (72 k-points) and 12 s (320 k-points) on 4 vCPUs (AMD EPYC).", "r²SCAN single point with band energies, 2 runs (5 atoms, 72 k-points): 8 s (bands at 28 k-points) and 10 s (bands at 78 k-points) on 4 vCPUs (AMD EPYC).", "r²SCAN+SOC single point with band energies, 3 runs (5 atoms, 72 k-points): from 11 s (bands at 65 k-points) to 28 s (bands at 180 k-points) on 16 vCPUs (AMD EPYC), summing to 60 s.", "BoltzTraP2, band interpolation and Boltzmann transport (5 atoms, 7 bands, 353 irreducible k-points): 6 s on 4 vCPUs (AMD EPYC).", "BoltzTraP2, band interpolation and search for valleys (5 atoms, 7 bands, 353 irreducible k-points): 6 s on 4 vCPUs (AMD EPYC).", "Together these used 19 vCPU-minutes."]}}